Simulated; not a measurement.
{"formula": "SbAsSe3", "space_group": "Pnma", "property": "point defect", "of": {"defect": "Se on As's site"}, "method": {"name": "r²SCAN+rVV10 supercell at one k-point, searched from several starting structures in PBEsol, corrected for its size, and set against HSE06's band edges", "program": "VASP 6.6.1, with our DFT code for the band edges and the permittivity, and pydefect 0.10.1 for the correction"}, "notes": ["Charges from +1 to −1 were calculated, in a supercell of 60 atoms whose images lie 9.6 Å apart. There, at one mean-value k-point, away from Γ, VASP relaxed eleven defect structures with PBEsol, and then, with r²SCAN+rVV10, the best at each charge that the defect held. A relaxation stops, often at its first step in the second functional, once it is predicted to gain under 4 meV more in the first or 8 meV in the second, and that gain is counted. One that runs out of steps may have up to 50 meV left. The size correction (after Kumagai and Oba) uses a static permittivity of 23 to 132 by axis.", "Only the nearest neighbours are listed, so longer bonds may be left out.", "The remaining notes are on the crystal's structure and ground state.", "Without spin–orbit coupling, a narrow gap in r²SCAN+rVV10 of a compound of Sb, Te, Hg or Tl can be too wide as well as too narrow."], "values": {"host_band_gap_eV": 0.93, "stable_charges": [1, -1], "further_charges_may_be_stable": true, "transition_levels": [{"charges": "+1/-1", "above_valence_band_eV": 0.56, "below_conduction_band_eV": 0.38}], "formation_energy_with_fermi_level_at_valence_band_top_eV": {"+1": 0.3, "0": 0.93, "-1": 1.41}, "formation_energy_with_fermi_level_in_mid_gap_eV": 0.77, "growth_for_these_energies": {"favours_the_defect": "most", "chemical_potentials_from_elements_at_0_K_eV": {"Se": -0.01, "As": -0.33}, "in_equilibrium_with": ["the phases into which the crystal would decompose, in its place", "solid As₂Se₃ from the Materials Project", "solid Sb₂Se₃ from the Materials Project", "solid SbSe₂ (structure by analogy)"]}, "opposite_growth": {"chemical_potentials_from_elements_at_0_K_eV": {"Se": -0.23, "As": 0.0}, "in_equilibrium_with": ["the phases into which the crystal would decompose, in its place", "elemental As", "solid As₂Se₃ from the Materials Project"], "adds_to_formation_energy_eV": 0.55}, "capture_of_a_carrier": {"charge_before": -1, "captures": "hole", "zero_phonon_line_eV": 0.48, "relaxation_energy_eV": 0.22, "mean_phonon_energy_meV": 16, "huang_rhys_factor": 13.7, "classical_barrier_to_nonradiative_capture_eV": 0.07, "emission_peak_if_radiative_eV": 0.26, "emission_width_at_300_K_eV": 0.26}}, "structure": {"cell": {"a": 9.62, "b": 3.872, "c": 13.866}, "sites": [["Sb", "4c", 0.0293, 0.25, 0.1361], ["As", "4c", 0.1468, 0.25, 0.555], ["Se", "4c", 0.1656, 0.25, 0.9725], ["Se", "4c", 0.2991, 0.25, 0.7099], ["Se", "4c", 0.5023, 0.25, 0.1199]], "relaxed_in": "r²SCAN+rVV10", "starting_structure": "a calculated one from the Alexandria database"}, "ground_state": {"method": "r²SCAN+rVV10", "program": "our DFT code", "energy_above_hull_meV_per_atom": 14, "magnetic_order": "none"}, "notes_on_the_results": {"notes": ["Aligned by the mean electrostatic potential, HSE06's valence-band top lies 0.14 eV below r²SCAN+rVV10's, and its conduction-band bottom 0.14 eV above r²SCAN+rVV10's, whose gap is 0.65 eV with the supercell's settings. These values leave out spin–orbit coupling, which narrows the ground state's gap by 0.03 eV. Unless it is said below, a deep level stays put while those edges move, so its depth changes by that edge's shift.", "The level (+1/−1) takes more than one electron at once, but there the charge 0 lies 0.07 eV higher, so near that a negative U isn't shown.", "At a charge of +1, it has 6 Se at 2.50 to 2.86 Å, where As had 6 Se at 2.57 to 2.88 Å. At a charge of −1, it has 4 Se at 2.38 to 3.08 Å, where As had 6 Se at 2.57 to 2.88 Å (of which 2 Se are now 3.13 to 3.20 Å away), and lies 0.4 Å off the site.", "These energies put the crystal 14 meV per atom above its competing phases of other formulas, which is within the functional's error, so it is taken as level with them, which narrows the chemical potentials' range or fixes them.", "At a charge of −1 the defect can capture a hole from the valence-band top, which frees 0.48 eV. The atoms then move, by 4.4 amu^½ Å in mass-weighted distance, and give 0.22 eV to phonons, so the emission peaks at 0.26 eV. Of that relaxation, 0.07 eV is the correction for the cell's size, mostly for the ions' polarisation beyond it. The motion and its forces are only those within the cell. By the forces that set off that motion, the phonons' mean energy is 16 meV, and so the Huang–Rhys factor is 14. That makes the band 0.14 eV wide at half its height in the cold, and 0.26 eV at 300 K. The two states' parabolas cross 0.07 eV up, which is the classical barrier to capture without light. Any error in HSE06's gap passes into these energies. This capture is at the level (0/−1), 0.48 eV above the valence-band top and 0.45 eV below the conduction-band bottom. That isn't among the levels above, since the state at a charge of 0 misses being stable by 0.07 eV where it comes nearest. In that state, with one unpaired electron and 62% of the atoms' spin on two Se, it has 6 Se at 2.45 to 3.00 Å, where As had 6 Se at 2.57 to 2.88 Å. Stiff modes rule the phonons' mean energy, so the Huang–Rhys factor is a lower bound. In our tests in GaN, this method's emission peaks were 0.15 to 0.9 eV too low."], "on_the_method": {"known_error": "This sort of defect wasn't checked systematically, but donors' levels deeper than 0.1 eV were 0.4 eV from measured ones on average, and anion vacancies' 0.6 eV; formation energies were 0.5 eV off for Schottky and Frenkel pairs, nearly all in halides, and a like calculation of neutral oxygen vacancies was 0.8 eV off."}}, "run_times": {"this_property": ["Our DFT code, r²SCAN single point, 2 runs (20 atoms): 14 s (20 k-points) and 42 s (72 k-points) on 4 vCPUs.", "Our DFT code, r²SCAN single point with band energies (20 atoms, 48 k-points, bands at 75 k-points): 3 s on one H100 GPU.", "Our DFT code, r²SCAN single point with band energies, 4 runs (20 atoms, 48 k-points): from 17 s (bands at 17 k-points) to 67 s (bands at 24 k-points) on 4 vCPUs, summing to 2.1 min.", "Our DFT code, HSE06 single point with band energies (20 atoms, 32 k-points, bands at 9 k-points): 10 min on 32 vCPUs (Intel Xeon).", "Our DFT code, r²SCAN single point with band energies (20 atoms, 48 k-points, bands at 4 k-points): 35 s on 4 vCPUs (Intel Xeon 6975P-C).", "Our DFT code, r²SCAN DFPT Γ-point phonons, permittivity and Born charges with their ground state (20 atoms, 72 k-points, further k-points of its own for the field's response): 14 s on one H100 GPU.", "pydefect, finite-size charge corrections, 11 runs: 2 to 4 s each on 4 vCPUs (AMD EPYC), summing to 29 s.", "Its runs, timed or not, include those on the perfect crystal, and any on an element, but not those behind its hull of competing phases."]}}